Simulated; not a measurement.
{"formula": "Sr2GaSbO6", "space_group": "Fm-3m", "property": "spin–orbit splittings at the band edges", "method": {"name": "r²SCAN with spin–orbit coupling", "program": "dft", "known_error": "In our tests on 11 semiconductors with no atom heavier than tellurium, r²SCAN's split-off energies were typically 5% under the measured ones (in Carrier and Wei, arXiv:cond-mat/0403409), while its gaps are usually too narrow, and its spin splittings have had only one test against measurement (Sakano et al., arXiv:1205.3005)."}, "notes": ["The bands, and so the gap, were made self-consistent with spin–orbit coupling, with no atom moved.", "The crystal has an inversion, which with time reversal keeps every level twofold, so no band's spins are split.", "The remaining notes are on the crystal's structure and ground state.", "A real form can lie above another if it is made at high pressure or temperature. DFT can also misrank two forms, as r²SCAN puts rutile above anatase, and hcp Co above bcc.", "The gap in r²SCAN is typically 20 to 30% too narrow, by our tests."], "caution": "The crystal's structure or ground state is in some doubt; see the notes after the results.", "values": {"r²SCAN_gap_without_the_coupling_eV": 1.94, "r²SCAN_gap_with_the_coupling_eV": 1.94, "valence_top_at": "Γ", "conduction_bottom_at": "Γ", "valence_split_off_energy_eV": 0.019, "valence_spin_splitting_meV": 0, "valence_spin_splitting_coefficient_α_eV_Å": 0, "conduction_spin_splitting_meV": 0, "conduction_spin_splitting_coefficient_α_eV_Å": 0}, "measured": ["Measured on Sr2GaSbO6 (I4/m): band gap 3.52 eV (powder, 295 K, diffuse reflectance).", "Measured on Sr2GaSbO6 (B-site ordered tetragonal double perovskite, I4/m): band gap 3.83 eV (powder, 300 K, diffuse reflectance)."], "structure": {"cell": {"a": 7.875}, "sites": [["Sr", "8c", 0.25, 0.25, 0.25], ["Ga", "4a", 0, 0, 0], ["Sb", "4b", 0.5, 0.5, 0.5], ["O", "24e", 0.2501, 0, 0]], "relaxed_in": "r²SCAN", "starting_structure": "a calculated one from the Materials Project"}, "ground_state": {"method": "r²SCAN", "program": "dft", "energy_above_hull_meV_per_atom": 6, "magnetic_order": "none"}, "notes_on_the_results": {"notes": ["Without the coupling, the valence edge at Γ is a threefold level. With it, the edge there is fourfold, counting spins, and a twofold level lies 19 meV lower, which is the split-off energy.", "Without the coupling, the conduction edge isn't a threefold level that lies clear of the other bands, so it gets no split-off energy.", "The remaining notes are on the crystal's structure and ground state.", "The crystal lies 6 meV per atom above another structure of this formula, one from the Materials Project in space group I4/m."]}, "run_times": {"this_property": ["r²SCAN+SOC single point with band energies (10 atoms, 4×4×4 k-mesh, with a search for the band edges over many further k-points): 5 s on 16 vCPUs (AMD EPYC)."]}}